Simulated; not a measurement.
{"formula": "GaGeSb", "space_group": "P-3m1", "property": "Seebeck coefficient against doping and temperature", "of": {"carriers": "holes"}, "method": {"name": "Boltzmann equation at a constant relaxation time, on r²SCAN's bands with spin–orbit coupling and without rVV10", "program": "The DFT code and BoltzTraP2 26.3.1", "known_error": "In our tests on six undoped semimetals at 300 K, it had the wrong sign in four, and missed the measured coefficients by 9 to 177 μV/K. In later tests with the DFT code on ScAs and WSi₂, whose bands overlap by over 1 eV, it had the right signs, and missed their small coefficients by up to 7 μV/K. Our only test on a doped crystal whose bands overlap by over 0.1 eV in r²SCAN was Cu₃SbSe₄, which is really a semiconductor, and there it missed measured coefficients by up to 340 μV/K. Our checks add no k-points between the lines that a note describes, so a value can occasionally be off by several times what they show, above all where many bands cross near an edge, as in a supercell."}, "notes": ["Each mass is that of one parabolic band with as many holes and the same conductivity or Seebeck coefficient. Those are of the holes alone, and count the undoped crystal's own among them.", "The values without an axis are for grains of all orientations side by side.", "While one sign of carrier conducts, the coefficient depends on how the relaxation time changes with energy, and not on its length. The second set of values has scattering in proportion to the density of states, which in doped crystals missed measurements by more, nearly always falling short, and sometimes had the wrong sign. Among undoped semimetals it had the measured sign in CoSi, NbP, NbAs, TaAs and ScAs, but on r²SCAN's bands not in Fe₂VAl.", "Doping only moves the Fermi level in the static crystal's bands, which is crude at 10²¹ per cm³. Phonon drag and polarons are left out, and whether the crystal can be so doped or so heated isn't calculated."], "caution": "Some of these results are doubtful; see the notes after them.", "values": {"net_doping_per_cm3": [1e+18, 1e+19, 1e+20, 1e+21], "seebeck_coefficient_microvolt_per_K": {"300 K": [1, 3, 21, 27], "600 K": [1, 3, 28, 51], "900 K": [0, 2, 28, 71]}, "seebeck_coefficient_with_scattering_by_density_of_states_microvolt_per_K": {"300 K": [-25, -22, 1, 7], "600 K": [-45, -43, -22, 13], "900 K": [-52, -51, -39, 17]}, "seebeck_coefficient_by_axis_microvolt_per_K": {"a": {"300 K": [-14, -12, 13, 25], "600 K": [-21, -18, 9, 49], "900 K": [-23, -21, 5, 69]}, "c": {"300 K": [62, 60, 44, 30], "600 K": [101, 100, 86, 54], "900 K": [114, 115, 114, 76]}}, "conductivity_over_relaxation_time_1e18_per_ohm_m_s": {"300 K": [19, 19, 21, 65], "600 K": [22, 22, 23, 64], "900 K": [26, 26, 27, 64]}, "conductivity_over_relaxation_time_by_axis_1e18_per_ohm_m_s": {"a": {"300 K": [23, 22, 23, 66], "600 K": [27, 27, 27, 66], "900 K": [33, 32, 32, 67]}, "c": {"300 K": [12, 12, 17, 61], "600 K": [12, 12, 16, 60], "900 K": [13, 13, 17, 60]}}, "undoped_seebeck_coefficient_microvolt_per_K": {"300 K": 1, "600 K": 0, "900 K": -1}, "undoped_seebeck_coefficient_with_scattering_by_density_of_states_microvolt_per_K": {"300 K": -25, "600 K": -45, "900 K": -52}, "undoped_seebeck_coefficient_by_axis_microvolt_per_K": {"a": {"300 K": -15, "600 K": -21, "900 K": -23}, "c": {"300 K": 63, "600 K": 101, "900 K": 114}}, "undoped_conductivity_over_relaxation_time_1e18_per_ohm_m_s": {"300 K": 19, "600 K": 22, "900 K": 26}, "undoped_conductivity_over_relaxation_time_by_axis_1e18_per_ohm_m_s": {"a": {"300 K": 23, "600 K": 27, "900 K": 33}, "c": {"300 K": 11, "600 K": 12, "900 K": 13}}, "undoped_carriers_of_each_sign_per_cm3": {"300 K": 7e+19, "600 K": 9e+19, "900 K": 1.2e+20}, "fermi_level_below_the_valence_band_top_eV": {"300 K": [0.17, 0.17, 0.22, 0.51], "600 K": [0.16, 0.16, 0.21, 0.5], "900 K": [0.15, 0.15, 0.2, 0.49]}, "conductivity_mass_in_electron_masses": {"300 K": [0.26, 0.26, 0.29, 0.44], "600 K": [0.29, 0.29, 0.31, 0.44], "900 K": [0.32, 0.32, 0.33, 0.44]}, "seebeck_mass_in_electron_masses": {"300 K": [0.58, 0.59, 0.66, 0.89], "600 K": [0.62, 0.63, 0.66, 0.87], "900 K": [0.67, 0.67, 0.69, 0.88]}, "highest_power_factor_over_relaxation_time_1e10_W_per_m_K2_s": {"300 K": 4.6, "600 K": 17, "900 K": 33}, "doping_at_that_power_factor_per_cm3": {"300 K": 1e+21, "600 K": 1e+21, "900 K": 1e+21}, "seebeck_coefficient_at_that_power_factor_microvolt_per_K": {"300 K": 27, "600 K": 51, "900 K": 71}, "overlap_of_these_bands_eV": 0.35}, "structure": {"cell": {"a": 4.217, "c": 10.378}, "sites": [["Ga", "2c", 0, 0, 0.1177], ["Ge", "2d", "1/3", "2/3", 0.465], ["Sb", "2d", "1/3", "2/3", 0.2107]], "relaxed_in": "r²SCAN+rVV10", "starting_structure": "a calculated one from the Alexandria database"}, "ground_state": {"method": "r²SCAN+rVV10", "program": "dft", "energy_above_hull_meV_per_atom": 83, "magnetic_order": "none"}, "notes_on_the_results": {"notes": ["The undoped crystal's own electrons and holes change the coefficient by 10 μV/K or more up to 10²⁰ per cm³ at 300 K, up to 10²⁰ at 600 K and up to 10²⁰ at 900 K, and the second set's often at heavier doping and lower temperature too. Those values hang on the overlap, and on giving electrons and holes the same relaxation time. r²SCAN can close a real gap.", "The bands have an overlap of 0.35 eV, against an overlap of 0.36 eV without spin–orbit coupling. A narrow gap or an overlap can change much with the method, and these results with it.", "Within 0.3 eV of their top, the valence bands have maxima at Γ (one valley) and at a point near k = (0.01, 0.07, 0.06) (one valley, 0.11 eV lower). Here k is in the reciprocal axes of the conventional cell. Valleys with a barrier of under 15 meV between them count as one. Where two bands cross, the interpolation can make the crossing look like a valley.", "The sums count the calculated bands' states within 1.2 eV of the band edges, with BoltzTraP2's limit on the Fermi function's argument (fd._FD_XMAX) set to 60. For the second set, our script finds the mean squared velocity at each energy in bins of 0.005 meV, on up to eight randomly shifted k-meshes.", "BoltzTraP2 interpolated the bands from 1,529 k-points that symmetry leaves distinct, and misses further points near the edges by about 1 meV. The crystal's lattice planes lie up to 10.4 Å apart, so each k-point near a band edge was put on a line of 12 across the zone, at right angles to those planes. As a check, the sums were repeated with lines of half as many, and with a Fourier series that is smoother from one line to the next, and on a coarser mesh of the interpolated bands, each time with other random shifts. That changes the given tables of Seebeck coefficients and conductivities by 1% or less, with a coefficient's size taken as at least 86 μV/K and at most 500.", "If the real crystal has a gap, even HSE06 may leave it too narrow or closed, since the structure was relaxed without one, which can move the bonds that set it.", "The undoped values hang on the overlap, and the coefficient above all on the assumption that electrons and holes have the same relaxation time. At 300 K the two sets disagree even in its sign, so the bands alone don't settle it.", "The highest power factor is sought among the dopings of 10¹⁷ to 10²¹ per cm³ that give the coefficient the carriers' own sign, and leave the Fermi level within 0.5 eV of the overlap. At 300, 600 and 900 K it is still rising at one of those limits. At 300, 600 and 900 K its coefficient is under 100 μV/K in size, so the carriers' own conduction of heat would leave a poor thermoelectric."]}, "run_times": {"this_property": ["r²SCAN single point, 2 runs (6 atoms): 6 s (72 k-points) and 11 s (576 k-points) on 4 vCPUs (AMD EPYC).", "r²SCAN single point with band energies, 2 runs (6 atoms, 400 k-points): 7 s (bands at 192 k-points) and 8 s (bands at 449 k-points) on 16 vCPUs (AMD EPYC).", "r²SCAN single point with band energies, 2 runs (6 atoms, 400 k-points): 9 s (bands at 25 k-points) and 9 s (bands at 11 k-points) on 4 vCPUs (AMD EPYC).", "r²SCAN+SOC single point with band energies, 4 runs (6 atoms, 400 k-points): from 13 s (bands at 31 k-points) to 29 s (bands at 261 k-points) on 16 vCPUs (AMD EPYC), summing to 88 s.", "r²SCAN+SOC single point with band energies, 4 runs (6 atoms, 400 k-points, bands at 228 k-points): 77 s to 1.8 min each on 4 vCPUs (Intel Xeon), summing to 5.8 min.", "BoltzTraP2, band interpolation and Boltzmann transport, 4 runs (6 atoms, 7 bands): from 36 s to 81 s (both of those: 1,529 irreducible k-points) on 4 vCPUs (AMD EPYC), summing to 3.8 min.", "BoltzTraP2, band interpolation and search for valleys (6 atoms, 7 bands, 623 irreducible k-points): 16 s on 4 vCPUs (AMD EPYC).", "Together these used 69 vCPU-minutes."]}}